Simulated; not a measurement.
{"formula": "Ca3SeS2", "space_group": "P-3m1", "property": "point defect", "of": {"defect": "F on Se's site"}, "method": {"name": "r²SCAN supercell at one k-point, searched from several starting structures in PBEsol, corrected for its size, and set against HSE06's band edges", "program": "VASP 6.6.1, with our DFT code for the band edges and the permittivity, and pydefect 0.10.1 for the correction"}, "notes": ["Charges from +1 to −1 were calculated, in a supercell of 54 atoms whose images lie 12.2 Å apart. There, at one mean-value k-point, away from Γ, VASP relaxed ten defect structures with PBEsol, and then, with r²SCAN, the best at each charge that the defect held. A relaxation stops, often at its first step in the second functional, once it is predicted to gain under 4 meV more in the first or 8 meV in the second, and that gain is counted. One that runs out of steps may have up to 50 meV left. The size correction (after Kumagai and Oba) uses a static permittivity of 10.9 to 11.0 by axis.", "The remaining notes are on the crystal's structure and ground state.", "The gap in r²SCAN is typically 20 to 30% too narrow, by our tests."], "caution": "Some of these results are doubtful; see the notes after them.", "structure": {"cell": {"a": 4.083, "c": 10.008}, "sites": [["Ca", "1a", 0, 0, 0], ["Ca", "2d", "1/3", "2/3", 0.3255], ["Se", "1b", 0, 0, 0.5], ["S", "2d", "1/3", "2/3", 0.8372]], "relaxed_in": "r²SCAN", "starting_structure": "a calculated one from the Open Quantum Materials Database"}, "values": {"host_band_gap_eV": 3.11, "stable_charges": [1, 0], "transition_levels": [{"charges": "+1/0", "above_valence_band_eV": 3.06, "below_conduction_band_eV": 0.05, "kind": "shallow donor"}], "formation_energy_with_fermi_level_at_valence_band_top_eV": {"+1": -1.95, "0": 1.12}, "formation_energy_with_fermi_level_in_mid_gap_eV": -0.39, "growth_for_these_energies": {"favours_the_defect": "most", "chemical_potentials_from_elements_at_0_K_eV": {"F": -6.37, "Se": -4.65}, "in_equilibrium_with": ["the phases into which the crystal would decompose, in its place", "elemental Ca", "solid CaSe from the Materials Project", "solid CaF₂ from the Materials Project"]}}, "ground_state": {"method": "r²SCAN", "program": "our DFT code", "energy_above_hull_meV_per_atom": 7, "magnetic_order": "none"}, "notes_on_the_results": {"notes": ["Aligned by the mean electrostatic potential, HSE06's valence-band top lies 0.34 eV below r²SCAN's, and its conduction-band bottom 0.21 eV above r²SCAN's, whose gap is 2.56 eV with the supercell's settings. Unless it is said below, a deep level stays put while those edges move, so its depth changes by that edge's shift.", "The level (+1/0) is shallow: no deeper state of its electron was found by a search that began in PBEsol, and a hydrogen-like model with a calculated band mass of 0.42 free-electron masses binds it by roughly 0.047 eV.", "At a charge of +1, it has 3 Ca at 2.39 to 2.41 Å, where Se had 6 Ca at 2.93 Å (of which 3 Ca are now 3.67 Å away), and lies 0.9 Å off the site.", "These energies put the crystal 7 meV per atom above its competing phases of other formulas, which is within the functional's error, so it is taken as level with them, which narrows the chemical potentials' range or fixes them.", "At a charge of −1 the extra electrons spread widely from each of the search's usual starting structures that settled in PBEsol, whose conduction band lies too low. So three distorted starting structures were relaxed again at a k-point where that band lies 0.56 eV higher. None gave a settled structure with those electrons localised in the gap. A DX centre isn't ruled out.", "F₂ is taken as no richer than at 1000 K and 1 bar, and all else is at 0 K. With the Fermi level less than 1.95 eV above the valence-band top its energy is below zero, so it would form until it had pushed the Fermi level back.", "Only the nearest neighbours are listed, so longer bonds may be left out. HSE06 often makes so wide a gap too narrow, by a few tenths of an eV or, in the widest, by over 2 eV, so levels may lie further from one edge or both than is given, and one just inside the true gap may be missed. The edges' error also passes into the formation energies of charged states, and of those with a shallow or localised carrier."], "on_the_method": {"known_error": "Twenty donors' levels were 0.15 eV from measured ones on average, but the seven deeper than 0.1 eV were 0.4 off and the worst 1.4; formation energies were 0.5 eV off for Schottky and Frenkel pairs, nearly all in halides, and a like calculation of neutral oxygen vacancies was 0.8 eV off."}}, "run_times": {"this_property": ["Our DFT code, r²SCAN single point (6 atoms, 72 k-points): 5 s on 4 vCPUs (Intel Xeon).", "Our DFT code, HSE06 single point (6 atoms, 72 k-points): 17 s on 16 vCPUs (AMD EPYC).", "Our DFT code, r²SCAN single point with band energies (6 atoms, 144 k-points, bands at 4 k-points): 5 s on 4 vCPUs (Intel Xeon).", "Our DFT code, r²SCAN DFPT Γ-point phonons, permittivity and Born charges with their ground state (6 atoms, 72 k-points, further k-points of its own for the field's response): 41 s on 4 vCPUs (Intel Xeon).", "pydefect, finite-size charge corrections, 8 runs: 2 s each on 4 vCPUs, summing to 16 s.", "Its runs, timed or not, include those on the perfect crystal, and any on an element, but not those behind its hull of competing phases."]}}